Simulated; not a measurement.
{"formula": "La2RuZn3", "space_group": "R-3m", "property": "orbital make-up of the electronic states", "method": {"name": "r²SCAN, with Löwdin's projections of the states", "program": "our DFT code", "known_error": "In our tests on 61 crystals, our DFT code and VASP agreed within 0.05 eV on a centre and 1 point on a share nine times in ten, but another choice of orbitals often changes a share by 10 to 60% of itself, and typically moves a centre by 0.1 eV, or by 0.3 for an early metal's d and 0.7 for a metal's p."}, "notes": ["Our DFT code projects the states on free atoms' orbitals, made orthogonal by Löwdin's method, and our own script averages over energy, so counts and shares are approximate.", "A shell's centre is the mean energy of the middle 80% of its filled states, over all its element's atoms, and its marks are the means around their 10% and 90% points. Its count includes its share of the bonds, so a formally empty shell has one too.", "In our tests against measurement (in arXiv:1505.05245 and arXiv:2007.11150), r²SCAN put the d states of Zn and Cd 1.6 to 3.2 eV too high.", "Energies are from the Fermi level, and states are counted down to −12 eV, or −17 for La 5d and Zn 3d. A shell may have gaps between its marks, so its centre is a mean and needn't be a level. Weight in a distant band can pull a mark far out, and the centre too.", "Densities of states are of both spins, and are converged to about 5%, except beside narrow peaks and in dips. Those at the Fermi level are averaged over about 0.1 eV, so beside a steep edge they take in its tail.", "The rest of the states lies in shells that aren't named, such as most elements' outer s, or in no orbital, as between the atoms. Most metals' empty p shells aren't projected on, so their neighbours' counts and shares take in part of that weight.", "The d shell of La is wide enough to take in part of the neighbours' states, so its weight in the filled states and at the Fermi level can be too high.", "The f shell of La is empty in the free atom, so its count is mixed in from other states, and its weight in the filled states and at the Fermi level depends much on the projection."], "structure": {"cell": {"a": 5.417, "c": 14.03}, "sites": [["La", "6c", 0, 0, 0.3696], ["Ru", "3a", 0, 0, 0], ["Zn", "9d", 0.5, 0, 0.5]], "relaxed_in": "r²SCAN", "starting_structure": "a calculated one from the Alexandria database"}, "values": {"filled_shells": {"La 5d": {"electrons_per_atom": 2.7, "centre_eV": -2.07, "lower_mark_eV": -5.8, "upper_mark_eV": -0.3}, "La 4f": {"electrons_per_atom": 0.2, "centre_eV": -1.29, "lower_mark_eV": -4.0, "upper_mark_eV": -0.1}, "Ru 4d": {"electrons_per_atom": 7.6, "centre_eV": -1.82, "lower_mark_eV": -3.1, "upper_mark_eV": -0.8}, "Zn 3d": {"electrons_per_atom": 9.9, "centre_eV": -7.21, "lower_mark_eV": -7.6, "upper_mark_eV": -6.9}}, "states_at_the_fermi_level_per_eV_per_atom": 0.78, "mean_states_per_eV_per_atom_in_ranges_from_the_fermi_level": {"−1.5 to 0 eV": 0.72, "−0.3 to 0 eV": 0.8, "0 to 0.3 eV": 0.71, "0 to 1.5 eV": 0.67}, "shares_at_the_fermi_level_percent": {"La 5d": 46, "Ru 4d": 20, "La 4f": 6, "Zn 3d": 1, "the rest": 27}, "states_at_the_fermi_level_per_eV_per_atom_of_its_element": {"La 5d": 1.09, "La 4f": 0.15, "Ru 4d": 0.93, "Zn 3d": 0.017}}, "ground_state": {"method": "r²SCAN", "program": "our DFT code", "energy_above_hull_meV_per_atom": 95, "magnetic_order": "none"}, "notes_on_the_results": {"notes": ["Within 1.5 eV of the Fermi level the density of states, per eV and atom and averaged over about 0.1 eV, is highest (1.00) at −1.30 eV. It stays above half of that from −2.83 to −0.83 eV, which reaches beyond those 1.5 eV. Within 1.5 eV of the Fermi level it is lowest (0.48) at +1.10 eV."]}, "run_times": {"this_property": ["Our DFT code, r²SCAN single point with density of states (6 atoms, 8×8×8 k-mesh, 15×15×15 k-mesh for the density of states): 15 s on 16 vCPUs (Intel Xeon)."]}}